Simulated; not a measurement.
{"formula": "Sb2S3", "space_group": "C2/m", "property": "infrared spectrum", "method": {"name": "r²SCAN+rVV10, from the harmonic vibrations at Γ and the Born charges, with the response to a field in r²SCAN", "program": "dft", "known_error": "In our tests of r²SCAN on 200 measured infrared and Raman lines of 41 crystals, half of the frequencies were within 1.6% and nine in ten within 7%, soft ones worst, but no intensity was compared with a measurement."}, "notes": ["By symmetry, the optical modes are 10Ag + 5Bg, seen in Raman spectra alone; and 4Au + 8Bu, seen in infrared spectra alone.", "Only a few kinds of bond are examined in naming a mode's motion, so it may also stretch others.", "The lines are at their harmonic, transverse frequencies. Stability away from Γ wasn't calculated. Intensities are areas, averaged over directions and for a mole of the formula as it's written. A relative one has the largest as 100, and is null where symmetry forbids the line. Brackets give the direction of the field that is absorbed. Only the main shares of the kinetic energy are given.", "The values leave out spin–orbit coupling.", "The remaining notes are on the crystal's structure and ground state.", "The gap in r²SCAN+rVV10 is typically 20 to 30% too narrow, by our tests."], "caution": "The crystal's structure or ground state is in some doubt; see the notes after the results.", "structure": {"cell": {"a": 13.762, "b": 3.805, "c": 11.176, "beta": 80.95}, "sites": [["Sb", "4i", 0.1284, 0, 0.4894], ["Sb", "4i", 0.2847, 0, 0.8319], ["S", "4i", 0.1342, 0, 1.0729], ["S", "4i", 0.2925, 0, 0.3682], ["S", "4i", 0.4263, 0, 0.6556]], "relaxed_in": "r²SCAN+rVV10", "starting_structure": "a guess, made by putting other elements into a known structure and scaling its cell"}, "values": {"infrared_active_lines": 12, "strongest_line_cm-1": 118, "its_intensity_km_per_mol": 1250, "total_intensity_km_per_mol": 3450, "highest_polar_longitudinal_frequency_cm-1": 352, "lines": [{"frequency_cm-1": 39, "symmetry": "Ag", "relative_intensity": null, "raman_active": true, "kinetic_energy": "Sb 84%, S 16%"}, {"frequency_cm-1": 42, "symmetry": "Bu (⊥ b)", "relative_intensity": 6, "raman_active": false, "kinetic_energy": "Sb 68%, S 32%"}, {"frequency_cm-1": 45, "symmetry": "Bg", "relative_intensity": null, "raman_active": true, "kinetic_energy": "Sb 98%"}, {"frequency_cm-1": 46, "symmetry": "Au (∥ b)", "relative_intensity": 11, "raman_active": false, "kinetic_energy": "Sb 91%"}, {"frequency_cm-1": 61, "symmetry": "Bg", "relative_intensity": null, "raman_active": true, "kinetic_energy": "Sb 86%"}, {"frequency_cm-1": 69, "symmetry": "Ag", "relative_intensity": null, "raman_active": true, "kinetic_energy": "Sb 82%, S 18%"}, {"frequency_cm-1": 73, "symmetry": "Bu (⊥ b)", "relative_intensity": 38, "raman_active": false, "kinetic_energy": "Sb 72%, S 28%"}, {"frequency_cm-1": 114, "symmetry": "Ag", "relative_intensity": null, "raman_active": true, "kinetic_energy": "Sb 84%, S 16%"}, {"frequency_cm-1": 118, "symmetry": "Au (∥ b)", "relative_intensity": 100, "raman_active": false, "kinetic_energy": "S 78%, Sb 22%", "motion": "stretches Sb–S"}, {"frequency_cm-1": 124, "symmetry": "Bu (⊥ b)", "relative_intensity": 22, "raman_active": false, "kinetic_energy": "S 67%, Sb 33%"}, {"frequency_cm-1": 134, "symmetry": "Ag", "relative_intensity": null, "raman_active": true, "kinetic_energy": "Sb 72%, S 28%"}, {"frequency_cm-1": 153, "symmetry": "Ag", "relative_intensity": null, "raman_active": true, "kinetic_energy": "S 87%"}, {"frequency_cm-1": 188, "symmetry": "Bg", "relative_intensity": null, "raman_active": true, "kinetic_energy": "S 99%", "motion": "stretches Sb–S"}, {"frequency_cm-1": 191, "symmetry": "Ag", "relative_intensity": null, "raman_active": true, "kinetic_energy": "S 96%", "motion": "stretches Sb–S"}, {"frequency_cm-1": 204, "symmetry": "Au (∥ b)", "relative_intensity": 0, "raman_active": false, "kinetic_energy": "S 100%", "motion": "stretches Sb–S"}, {"frequency_cm-1": 204, "symmetry": "Bg", "relative_intensity": null, "raman_active": true, "kinetic_energy": "S 97%", "motion": "stretches Sb–S"}, {"frequency_cm-1": 221, "symmetry": "Bu (⊥ b)", "relative_intensity": 13, "raman_active": false, "kinetic_energy": "S 92%", "motion": "stretches Sb–S"}, {"frequency_cm-1": 230, "symmetry": "Au (∥ b)", "relative_intensity": 26, "raman_active": false, "kinetic_energy": "S 86%", "motion": "stretches Sb–S"}, {"frequency_cm-1": 234, "symmetry": "Bg", "relative_intensity": null, "raman_active": true, "kinetic_energy": "S 89%", "motion": "stretches Sb–S"}, {"frequency_cm-1": 243, "symmetry": "Bu (⊥ b)", "relative_intensity": 15, "raman_active": false, "kinetic_energy": "S 71%, Sb 29%", "motion": "stretches Sb–S"}, {"frequency_cm-1": 249, "symmetry": "Ag", "relative_intensity": null, "raman_active": true, "kinetic_energy": "S 85%, Sb 15%", "motion": "stretches Sb–S"}, {"frequency_cm-1": 254, "symmetry": "Bu (⊥ b)", "relative_intensity": 32, "raman_active": false, "kinetic_energy": "S 94%", "motion": "stretches Sb–S"}, {"frequency_cm-1": 301, "symmetry": "Ag", "relative_intensity": null, "raman_active": true, "kinetic_energy": "S 90%", "motion": "stretches Sb–S"}, {"frequency_cm-1": 313, "symmetry": "Ag", "relative_intensity": null, "raman_active": true, "kinetic_energy": "S 80%, Sb 20%", "motion": "stretches Sb–S"}, {"frequency_cm-1": 319, "symmetry": "Bu (⊥ b)", "relative_intensity": 5, "raman_active": false, "kinetic_energy": "S 82%, Sb 18%", "motion": "stretches Sb–S"}, {"frequency_cm-1": 322, "symmetry": "Ag", "relative_intensity": null, "raman_active": true, "kinetic_energy": "S 85%", "motion": "stretches Sb–S"}, {"frequency_cm-1": 340, "symmetry": "Bu (⊥ b)", "relative_intensity": 8, "raman_active": false, "kinetic_energy": "S 77%, Sb 23%", "motion": "stretches Sb–S"}]}, "ground_state": {"method": "r²SCAN+rVV10", "program": "dft", "energy_above_hull_meV_per_atom": 50, "magnetic_order": "none"}, "notes_on_the_results": {"notes": ["The Born charges, as means over directions and each element's atoms, are 4.05 for Sb and −2.70 for S. A line's dipole needn't follow from the mean Born charges, since their principal values run from 0.83 to 6.45 for Sb and from −3.91 to −0.42 for S.", "The remaining notes are on the crystal's structure and ground state.", "The crystal's relaxation moved far from the starting structure.", "Started from a learned potential's guess instead, DFT relaxes the crystal into another form, with space group C2/m and 26.08 Å³ per atom, which is 12 meV per atom lower.", "The crystal lies 50 meV per atom above another structure of this formula, one from the Materials Project in space group Pnma."]}, "run_times": {"this_property": ["r²SCAN+rVV10 finite-difference Γ-point phonons with their ground state, 2 runs (10 atoms): 98 s (96 k-points) and 4.0 min (405 k-points) on 16 vCPUs (AMD EPYC).", "r²SCAN DFPT permittivity and Born charges with their ground state (10 atoms, 96 k-points, further k-points of its own for the field's response): 35 s on 16 vCPUs (AMD EPYC).", "Together these used 99 vCPU-minutes."]}}